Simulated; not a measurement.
{"formula": "MgPTe3", "space_group": "C2/m", "property": "Seebeck coefficient against doping and temperature", "of": {"carriers": "holes"}, "method": {"name": "Boltzmann equation at a constant relaxation time, on HSE06's bands with spin–orbit coupling, as our own script fitted them to its levels and r²SCAN's", "program": "The DFT code and BoltzTraP2 26.3.1", "known_error": "In our only tests with gaps over 1 eV in r²SCAN, on three oxides and TiCoSb, whose gaps reach 2.2 eV, it fell short of all 14 measured coefficients, typically by a third."}, "notes": ["BoltzTraP2 interpolated the bands from 321 k-points that symmetry leaves distinct, and misses further points near the edges by about 1 meV.", "Each mass is that of one parabolic band with as many holes and the same conductivity or Seebeck coefficient.", "The values without an axis are for grains of all orientations side by side. In so low a symmetry the axes are the conductivity's principal ones, which are found anew at each doping and temperature.", "While one sign of carrier conducts, the coefficient depends on how the relaxation time changes with energy, and not on its length. The second set of values has scattering in proportion to the density of states, which in doped crystals missed measurements by more, nearly always falling short, and sometimes had the wrong sign.", "The highest power factor is sought among the dopings of 10¹⁷ to 10²¹ per cm³ that give the coefficient the carriers' own sign, and leave the Fermi level within 0.5 eV of the gap.", "Doping only moves the Fermi level in the static crystal's bands, which is crude at 10²¹ per cm³. Phonon drag and polarons are left out, and whether the crystal can be so doped or so heated isn't calculated.", "The remaining notes are on the crystal's structure and ground state.", "Without spin–orbit coupling, a narrow gap in r²SCAN+rVV10 of a compound of Sb, Te, Hg or Tl can be too wide as well as too narrow."], "structure": {"cell": {"a": 6.957, "b": 12.052, "c": 7.622, "beta": 107.27}, "sites": [["Mg", "4g", 0, 0.1668, 0], ["P", "4i", 0.4499, 0, 0.8452], ["Te", "4i", 0.2465, 0, 0.2532], ["Te", "8j", 0.2501, 0.3322, 0.2536]], "relaxed_in": "r²SCAN+rVV10", "starting_structure": "a guess, made by putting other elements into another crystal's structure, and relaxing or resizing it with learned potentials"}, "values": {"net_doping_per_cm3": [1e+18, 1e+19, 1e+20, 1e+21], "seebeck_coefficient_microvolt_per_K": {"300 K": [552, 357, 178, 48], "600 K": [650, 452, 258, 88], "900 K": [697, 500, 304, 119]}, "seebeck_coefficient_with_scattering_by_density_of_states_microvolt_per_K": {"300 K": [468, 274, 114, -3], "600 K": [576, 378, 189, 27], "900 K": [629, 435, 240, 61]}, "seebeck_coefficient_by_axis_microvolt_per_K": {"best conducting": {"300 K": [555, 359, 178, 38], "600 K": [644, 446, 251, 75], "900 K": [687, 491, 294, 107]}, "second": {"300 K": [546, 351, 176, 61], "600 K": [657, 459, 268, 102], "900 K": [708, 511, 315, 129]}, "third": {"300 K": [558, 363, 183, 41], "600 K": [650, 452, 257, 86], "900 K": [698, 501, 304, 123]}}, "conductivity_over_relaxation_time_1e18_per_ohm_m_s": {"300 K": [0.04, 0.4, 3.8, 28], "600 K": [0.033, 0.33, 3.2, 23], "900 K": [0.025, 0.25, 2.4, 19]}, "conductivity_over_relaxation_time_by_axis_1e18_per_ohm_m_s": {"best conducting": {"300 K": [0.059, 0.58, 5.7, 38], "600 K": [0.047, 0.47, 4.5, 31], "900 K": [0.035, 0.35, 3.4, 24]}, "second": {"300 K": [0.045, 0.45, 4.2, 34], "600 K": [0.037, 0.37, 3.6, 29], "900 K": [0.03, 0.3, 2.9, 24]}, "third": {"300 K": [0.017, 0.17, 1.6, 11], "600 K": [0.014, 0.14, 1.3, 9.4], "900 K": [0.011, 0.11, 1.0, 7.8]}}, "undoped_seebeck_coefficient_microvolt_per_K": {"900 K": -275}, "undoped_seebeck_coefficient_with_scattering_by_density_of_states_microvolt_per_K": {"900 K": -525}, "undoped_seebeck_coefficient_by_axis_microvolt_per_K": {"best conducting": {"900 K": -287}, "second": {"900 K": -330}, "third": {"900 K": -39}}, "undoped_conductivity_over_relaxation_time_1e18_per_ohm_m_s": {"900 K": 0.0015}, "undoped_conductivity_over_relaxation_time_by_axis_1e18_per_ohm_m_s": {"best conducting": {"900 K": 0.0022}, "second": {"900 K": 0.0019}, "third": {"900 K": 0.00054}}, "undoped_carriers_of_each_sign_per_cm3": {"900 K": 2.2e+16}, "fermi_level_below_the_valence_band_top_eV": {"300 K": [-0.1, -0.03, 0.04, 0.19], "600 K": [-0.26, -0.14, -0.01, 0.16], "900 K": [-0.45, -0.28, -0.09, 0.13]}, "conductivity_mass_in_electron_masses": {"300 K": [0.7, 0.71, 0.73, 1.0], "600 K": [0.86, 0.86, 0.89, 1.2], "900 K": [1.1, 1.1, 1.2, 1.5]}, "seebeck_mass_in_electron_masses": {"300 K": [1.6, 1.6, 1.7, 1.6], "600 K": [1.7, 1.7, 1.7, 1.5], "900 K": [1.6, 1.6, 1.6, 1.5]}, "highest_power_factor_over_relaxation_time_1e10_W_per_m_K2_s": {"300 K": 13, "600 K": 26, "900 K": 32}, "doping_at_that_power_factor_per_cm3": {"300 K": 2e+20, "600 K": 3e+20, "900 K": 4e+20}, "seebeck_coefficient_at_that_power_factor_microvolt_per_K": {"300 K": 139, "600 K": 168, "900 K": 184}, "gap_of_these_bands_eV": 1.44}, "ground_state": {"method": "r²SCAN+rVV10", "program": "dft", "energy_above_hull_meV_per_atom": 52, "magnetic_order": "none"}, "notes_on_the_results": {"notes": ["The bands are r²SCAN's, corrected by a fit to HSE06's own levels at 38 k-points. Near the edges the fit misses a point that is left out of it by about 3 meV, on average.", "The bands have a gap of 1.44 eV, against a gap of 1.04 eV in r²SCAN with spin–orbit coupling.", "Within 0.3 eV of their top, the valence bands have maxima at a point near k = (0.33, 1, −0.27) (2 valleys) and at the zone-boundary point k = (0, 0, 0.5) (one valley, 0.05 eV lower). Here k is in the reciprocal axes of the conventional cell. Valleys with a barrier of under 15 meV between them count as one.", "The undoped values hang on the gap, and the coefficient above all on the assumption that electrons and holes have the same relaxation time. At 900 K they hold only for a perfect crystal, since a real one's defects can outnumber so few carriers. At 300 and 600 K the gap is too wide for the sums to give them."]}, "run_times": {"this_property": ["r²SCAN single point, 2 runs (10 atoms): 7 s (40 k-points) and 15 s (135 k-points) on 4 vCPUs (AMD EPYC).", "r²SCAN single point with band energies (10 atoms, 40 k-points, bands at 78 k-points): 13 s on 16 vCPUs (AMD EPYC).", "r²SCAN single point with band energies, 2 runs (10 atoms, 40 k-points): 14 s (bands at 27 k-points) and 22 s (bands at 56 k-points) on 4 vCPUs (AMD EPYC).", "r²SCAN+SOC single point with band energies, 7 runs (10 atoms, 40 k-points): from 10 s (bands at 8 k-points) to 35 s (bands at 101 k-points) on 16 vCPUs, summing to 2.5 min.", "Gaussian-process model of a hybrid's correction to the bands, 3 runs: 1 s each on 4 vCPUs (Intel Xeon), summing to 3 s.", "HSE06+SOC single point with band energies, 2 runs (10 atoms, 18 k-points, light settings): 83 s (bands at 12 k-points) and 96 s (bands at 18 k-points) on 16 vCPUs (AMD EPYC).", "BoltzTraP2, band interpolation and Boltzmann transport (10 atoms, 8 bands, 321 irreducible k-points): 5 s on 4 vCPUs (Intel Xeon).", "BoltzTraP2, band interpolation and search for valleys (10 atoms, 8 bands, 321 irreducible k-points): 3 s on 4 vCPUs (Intel Xeon).", "Together these used 95 vCPU-minutes."]}}